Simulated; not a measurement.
{"formula": "Ca2Y3Si3O13", "space_group": "P6_3/m", "property": "effective masses", "method": {"name": "r²SCAN without spin–orbit coupling or phonons, as the bare bands' conductivity masses, averaged over each edge's carriers at 300 K", "program": "The DFT code and BoltzTraP2 26.3.1"}, "notes": ["A carrier's mass is the harmonic mean over directions.", "The distance to the next band is the least at one k-point, among the states within 0.1 eV of the edge.", "A density-of-states mass is that of one band with both spins which would hold as many carriers.", "The moments are held in their order, which a real crystal may have lost at 300 K. Another order, even of nearly the same energy, can halve or double a heavy mass.", "Coordinates of k are in the reciprocal axes of the conventional cell.", "The remaining notes are on the crystal's structure and ground state.", "Where the moments lie on non-metals, the gap in r²SCAN can be far narrower than a hybrid functional's.", "r²SCAN can choose the wrong magnetic order, or give one to a crystal that really has none."], "caution": "Some of these results are doubtful; see the notes after them.", "values": {"electron_mass_mₑ": 6.7, "electron_masses_by_direction_mₑ": {"in the ab plane": 16, "along c": 3.1}, "electron_density_of_states_mass_mₑ": 4.2, "effective_density_of_conduction_states_at_300_K_per_cm3": 2.2e+20, "conduction_bottom_at": "K", "distance_to_the_next_conduction_band_of_its_spin_eV": 0.42, "distance_to_the_conduction_bottom_of_the_other_spin_eV": "over 5", "hole_mass_mₑ": 6.7, "hole_masses_by_direction_mₑ": {"in the ab plane": 10, "along c": 3.9}, "hole_density_of_states_mass_mₑ": 6.3, "effective_density_of_valence_states_at_300_K_per_cm3": 4e+20, "valence_top_at": "near k = (0.15, 0.15, 0)", "distance_to_the_next_valence_band_of_its_spin_eV": 0.0, "distance_to_the_valence_top_of_the_other_spin_eV": 0.06}, "structure": {"cell": {"a": 9.392, "c": 6.848}, "sites": [["Ca", "4f", "1/3", "2/3", 0.0023], ["Y", "6h", 0.0057, 0.2567, 0.25], ["Si", "6h", 0.3873, 0.3651, 0.25], ["O", "2a", 0, 0, 0.25], ["O", "6h", 0.1755, 0.7008, 0.25], ["O", "6h", 0.5275, 0.1147, 0.25], ["O", "12i", 0.0891, 0.3277, 0.5647]], "relaxed_in": "r²SCAN", "starting_structure": "a calculated one from the Materials Project"}, "ground_state": {"method": "r²SCAN", "program": "dft", "energy_above_hull_meV_per_atom": 37, "magnetic_order": "ferromagnetic", "kind_of_order_is_decided_in_this_method": false}, "notes_on_the_results": {"notes": ["Electrons, whose edge lies at K: 16.3 mₑ in the ab plane and 3.09 along c, with a harmonic mean of 6.73. Their density-of-states mass, that of one band with both spins which would hold as many carriers as all their valleys do, is 4.24 mₑ. At the edge's own wavevector, the next band of its spin lies 0.72 eV higher. Among the states within 0.1 eV of the edge, that vertical distance falls to about 0.42 eV. The other spin's edge lies about 5.53 eV higher.", "The gap of these bands, 0.34 eV, is well under HSE06's, 1.47, so their edges may be other states than the real ones, or have other shapes.", "The remaining notes are on the crystal's structure and ground state.", "The magnetic order is undecided, since the lowest states are too close to rank with confidence."], "on_the_method": {"known_error": "We have no test on magnets or on bands as narrow as its electrons' and holes', whose masses depend strongly on the functional, and whose real carriers often hop as small polarons."}}, "run_times": {"this_property": ["r²SCAN single point with band energies, 8 runs (42 atoms, 96 k-points, spin-polarised): from 19 s (bands at 1 k-point) to 2.2 min (bands at 160 k-points) on 16 vCPUs (AMD EPYC), summing to 13 min.", "BoltzTraP2, band interpolation and Boltzmann transport (42 atoms, 22 bands, 297 irreducible k-points): 7 s on 4 vCPUs (AMD EPYC).", "Together these used 3.4 vCPU-hours."]}}